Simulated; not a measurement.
{"series": "On the (110) face of a rutile difluoride, Si(CH₃)₄ hands one CH₃ to a metal atom, and leaves with one of the surface's halogen atoms", "what_changes": "the compound", "about": "These values are gathered from the members' own records, and the series may have further members that aren't given here. A pair of members is compared in the methods that have both. The methods disagree on it if two put it in opposite orders, each by more than any stated margin, and it's otherwise too close to tell if one is within that margin. Signs are counted likewise. A percentage is null where the mean size is within the margin. Agreement between methods doesn't show that they're right.", "quantities": [{"quantity": "the barrier from the lowest earlier minimum on the surface to the saddle, in eV", "methods_and_checks": ["A model of a step in thermal atomic layer etching. Materials and reagents are varied systematically, so this pair needn't be a known or workable etch. A star marks what is bound to the surface. Each gas is the one written molecule, though some would condense or form dimers, as those of Al and Ga do strongly. Plane-wave PAW DFT on slabs in the DFT code, with no zero-point terms. A learned potential proposed the structures, r²SCAN+rVV10 converged them, and any other method is a single point on those. This sort missed our check against the temperatures at which chlorosilanes begin to exchange Cl for F on fluoride powders, which tests only an order. Over 14 cases, the path's highest point over the free reagent in r²SCAN+rVV10 put 16 of 22 like pairs (73%) in the measured order, where the mark was 75% and chance gives 50%. No other reagent or sort of surface was tested. Si(CH₃)₄, which doesn't react, lay above SiCl₄ on 5 of the 5 fluorides that have both values, where the mark was 5 of 6. No single step's measured barrier was found. RPBE has no dispersion term, so can put a state that dispersion binds, as it does a large adsorbed molecule, far too high. The methods' agreement is therefore also counted without it. A search with twice the effort and another seed led DFT to a highest saddle or a product over 0.1 eV lower in 8 of 28 repeated cases (by up to 1.19 eV), and to another sort of outcome in 3. On bare oxides alone, it found a lower one in 4 of 7. "], "members": [{"member": "MgF₂", "note": "F* + Si(CH₃)₄ → CH₃* + SiF(CH₃)₃. Si goes to a bridging F that isn't bonded to that Mg atom. Once the gas had left, the ligand moved to another atom.", "r²SCAN+rVV10": 2.52, "HSE06-D3(BJ)": 2.58, "rev-vdW-DF2": 2.44, "RPBE": 2.64, "ωB97M-V": 2.53}, {"member": "ZnF₂", "note": "F* + Si(CH₃)₄ → CH₃* + SiF(CH₃)₃. Si goes to a bridging F that isn't bonded to that Zn atom.", "r²SCAN+rVV10": 1.79, "HSE06-D3(BJ)": 1.87, "rev-vdW-DF2": 1.6, "RPBE": 1.7, "ωB97M-V": 1.75}], "agreement": {"margin": 0.03, "all methods but RPBE": {"on_each_member's_sign": {"agree": 2, "disagree": 0}, "on_each_pair's_order": {"agree": 1, "disagree": 0}}, "all methods": {"on_each_member's_sign": {"agree": 2, "disagree": 0}, "on_each_pair's_order": {"agree": 1, "disagree": 0}}, "HSE06-D3(BJ) against r²SCAN+rVV10": {"on_each_member's_sign": {"agree": 2, "disagree": 0}, "on_each_pair's_order": {"agree": 1, "disagree": 0}, "mean_difference": 0.07, "mean_absolute_difference_as_percent_of_the_mean_size": 3.2, "mean_absolute_difference_in_changes_between_members_as_percent_of_their_mean_size": 2.7}, "rev-vdW-DF2 against r²SCAN+rVV10": {"on_each_member's_sign": {"agree": 2, "disagree": 0}, "on_each_pair's_order": {"agree": 1, "disagree": 0}, "mean_difference": -0.135, "mean_absolute_difference_as_percent_of_the_mean_size": 6.3, "mean_absolute_difference_in_changes_between_members_as_percent_of_their_mean_size": 15.1}, "ωB97M-V against r²SCAN+rVV10": {"on_each_member's_sign": {"agree": 2, "disagree": 0}, "on_each_pair's_order": {"agree": 1, "disagree": 0}, "mean_difference": -0.015, "mean_absolute_difference_as_percent_of_the_mean_size": 1.2, "mean_absolute_difference_in_changes_between_members_as_percent_of_their_mean_size": 6.8}, "RPBE against r²SCAN+rVV10": {"on_each_member's_sign": {"agree": 2, "disagree": 0}, "on_each_pair's_order": {"agree": 1, "disagree": 0}, "mean_difference": 0.015, "mean_absolute_difference_as_percent_of_the_mean_size": 4.9, "mean_absolute_difference_in_changes_between_members_as_percent_of_their_mean_size": 28.8}}}, {"quantity": "the largest rise on the whole way from the reactants to the products, any desorption included, in eV", "methods_and_checks": ["A model of a step in thermal atomic layer etching. Materials and reagents are varied systematically, so this pair needn't be a known or workable etch. A star marks what is bound to the surface. Each gas is the one written molecule, though some would condense or form dimers, as those of Al and Ga do strongly. Plane-wave PAW DFT on slabs in the DFT code, with no zero-point terms. A learned potential proposed the structures, r²SCAN+rVV10 converged them, and any other method is a single point on those. This sort missed our check against the temperatures at which chlorosilanes begin to exchange Cl for F on fluoride powders, which tests only an order. Over 14 cases, the path's highest point over the free reagent in r²SCAN+rVV10 put 16 of 22 like pairs (73%) in the measured order, where the mark was 75% and chance gives 50%. No other reagent or sort of surface was tested. Si(CH₃)₄, which doesn't react, lay above SiCl₄ on 5 of the 5 fluorides that have both values, where the mark was 5 of 6. No single step's measured barrier was found. RPBE has no dispersion term, so can put a state that dispersion binds, as it does a large adsorbed molecule, far too high. The methods' agreement is therefore also counted without it. A search with twice the effort and another seed led DFT to a highest saddle or a product over 0.1 eV lower in 8 of 28 repeated cases (by up to 1.19 eV), and to another sort of outcome in 3. On bare oxides alone, it found a lower one in 4 of 7. "], "members": [{"member": "MgF₂", "note": "F* + Si(CH₃)₄ → CH₃* + SiF(CH₃)₃. Si goes to a bridging F that isn't bonded to that Mg atom. Once the gas had left, the ligand moved to another atom.", "r²SCAN+rVV10": 2.52, "HSE06-D3(BJ)": 2.58, "rev-vdW-DF2": 2.44, "RPBE": 2.76, "ωB97M-V": 2.53}, {"member": "ZnF₂", "note": "F* + Si(CH₃)₄ → CH₃* + SiF(CH₃)₃. Si goes to a bridging F that isn't bonded to that Zn atom.", "r²SCAN+rVV10": 1.79, "HSE06-D3(BJ)": 1.87, "rev-vdW-DF2": 1.6, "RPBE": 2.02, "ωB97M-V": 1.75}], "agreement": {"margin": 0.03, "all methods but RPBE": {"on_each_member's_sign": {"agree": 2, "disagree": 0}, "on_each_pair's_order": {"agree": 1, "disagree": 0}}, "all methods": {"on_each_member's_sign": {"agree": 2, "disagree": 0}, "on_each_pair's_order": {"agree": 1, "disagree": 0}}, "HSE06-D3(BJ) against r²SCAN+rVV10": {"on_each_member's_sign": {"agree": 2, "disagree": 0}, "on_each_pair's_order": {"agree": 1, "disagree": 0}, "mean_difference": 0.07, "mean_absolute_difference_as_percent_of_the_mean_size": 3.2, "mean_absolute_difference_in_changes_between_members_as_percent_of_their_mean_size": 2.7}, "rev-vdW-DF2 against r²SCAN+rVV10": {"on_each_member's_sign": {"agree": 2, "disagree": 0}, "on_each_pair's_order": {"agree": 1, "disagree": 0}, "mean_difference": -0.135, "mean_absolute_difference_as_percent_of_the_mean_size": 6.3, "mean_absolute_difference_in_changes_between_members_as_percent_of_their_mean_size": 15.1}, "ωB97M-V against r²SCAN+rVV10": {"on_each_member's_sign": {"agree": 2, "disagree": 0}, "on_each_pair's_order": {"agree": 1, "disagree": 0}, "mean_difference": -0.015, "mean_absolute_difference_as_percent_of_the_mean_size": 1.2, "mean_absolute_difference_in_changes_between_members_as_percent_of_their_mean_size": 6.8}, "RPBE against r²SCAN+rVV10": {"on_each_member's_sign": {"agree": 2, "disagree": 0}, "on_each_pair's_order": {"agree": 1, "disagree": 0}, "mean_difference": 0.235, "mean_absolute_difference_as_percent_of_the_mean_size": 10.9, "mean_absolute_difference_in_changes_between_members_as_percent_of_their_mean_size": 1.4}}}, {"quantity": "the saddle's energy from the gas, in eV", "methods_and_checks": ["A model of a step in thermal atomic layer etching. Materials and reagents are varied systematically, so this pair needn't be a known or workable etch. A star marks what is bound to the surface. Each gas is the one written molecule, though some would condense or form dimers, as those of Al and Ga do strongly. Plane-wave PAW DFT on slabs in the DFT code, with no zero-point terms. A learned potential proposed the structures, r²SCAN+rVV10 converged them, and any other method is a single point on those. This sort missed our check against the temperatures at which chlorosilanes begin to exchange Cl for F on fluoride powders, which tests only an order. Over 14 cases, the path's highest point over the free reagent in r²SCAN+rVV10 put 16 of 22 like pairs (73%) in the measured order, where the mark was 75% and chance gives 50%. No other reagent or sort of surface was tested. Si(CH₃)₄, which doesn't react, lay above SiCl₄ on 5 of the 5 fluorides that have both values, where the mark was 5 of 6. No single step's measured barrier was found. RPBE has no dispersion term, so can put a state that dispersion binds, as it does a large adsorbed molecule, far too high. The methods' agreement is therefore also counted without it. A search with twice the effort and another seed led DFT to a highest saddle or a product over 0.1 eV lower in 8 of 28 repeated cases (by up to 1.19 eV), and to another sort of outcome in 3. On bare oxides alone, it found a lower one in 4 of 7. "], "members": [{"member": "MgF₂", "note": "F* + Si(CH₃)₄ → CH₃* + SiF(CH₃)₃. Si goes to a bridging F that isn't bonded to that Mg atom. Once the gas had left, the ligand moved to another atom.", "r²SCAN+rVV10": 1.58, "HSE06-D3(BJ)": 1.6, "rev-vdW-DF2": 1.7, "RPBE": 2.76, "ωB97M-V": 1.62}, {"member": "ZnF₂", "note": "F* + Si(CH₃)₄ → CH₃* + SiF(CH₃)₃. Si goes to a bridging F that isn't bonded to that Zn atom.", "r²SCAN+rVV10": 0.78, "HSE06-D3(BJ)": 0.97, "rev-vdW-DF2": 0.86, "RPBE": 2.02, "ωB97M-V": 0.84}], "agreement": {"margin": 0.03, "all methods but RPBE": {"on_each_member's_sign": {"agree": 2, "disagree": 0}, "on_each_pair's_order": {"agree": 1, "disagree": 0}}, "all methods": {"on_each_member's_sign": {"agree": 2, "disagree": 0}, "on_each_pair's_order": {"agree": 1, "disagree": 0}}, "HSE06-D3(BJ) against r²SCAN+rVV10": {"on_each_member's_sign": {"agree": 2, "disagree": 0}, "on_each_pair's_order": {"agree": 1, "disagree": 0}, "mean_difference": 0.105, "mean_absolute_difference_as_percent_of_the_mean_size": 8.9, "mean_absolute_difference_in_changes_between_members_as_percent_of_their_mean_size": 21.2}, "rev-vdW-DF2 against r²SCAN+rVV10": {"on_each_member's_sign": {"agree": 2, "disagree": 0}, "on_each_pair's_order": {"agree": 1, "disagree": 0}, "mean_difference": 0.1, "mean_absolute_difference_as_percent_of_the_mean_size": 8.5, "mean_absolute_difference_in_changes_between_members_as_percent_of_their_mean_size": 5.0}, "ωB97M-V against r²SCAN+rVV10": {"on_each_member's_sign": {"agree": 2, "disagree": 0}, "on_each_pair's_order": {"agree": 1, "disagree": 0}, "mean_difference": 0.05, "mean_absolute_difference_as_percent_of_the_mean_size": 4.2, "mean_absolute_difference_in_changes_between_members_as_percent_of_their_mean_size": 2.5}, "RPBE against r²SCAN+rVV10": {"on_each_member's_sign": {"agree": 2, "disagree": 0}, "on_each_pair's_order": {"agree": 1, "disagree": 0}, "mean_difference": 1.21, "mean_absolute_difference_as_percent_of_the_mean_size": 102.5, "mean_absolute_difference_in_changes_between_members_as_percent_of_their_mean_size": 7.5}}}, {"quantity": "the adsorption energy, in eV", "methods_and_checks": ["A model of a step in thermal atomic layer etching. Materials and reagents are varied systematically, so this pair needn't be a known or workable etch. A star marks what is bound to the surface. Each gas is the one written molecule, though some would condense or form dimers, as those of Al and Ga do strongly. Plane-wave PAW DFT on slabs in the DFT code, with no zero-point terms. A learned potential proposed the structures, r²SCAN+rVV10 converged them, and any other method is a single point on those. This sort missed our check against the temperatures at which chlorosilanes begin to exchange Cl for F on fluoride powders, which tests only an order. Over 14 cases, the path's highest point over the free reagent in r²SCAN+rVV10 put 16 of 22 like pairs (73%) in the measured order, where the mark was 75% and chance gives 50%. No other reagent or sort of surface was tested. Si(CH₃)₄, which doesn't react, lay above SiCl₄ on 5 of the 5 fluorides that have both values, where the mark was 5 of 6. No single step's measured barrier was found. RPBE has no dispersion term, so can put a state that dispersion binds, as it does a large adsorbed molecule, far too high. The methods' agreement is therefore also counted without it. A search with twice the effort and another seed led DFT to a highest saddle or a product over 0.1 eV lower in 8 of 28 repeated cases (by up to 1.19 eV), and to another sort of outcome in 3. On bare oxides alone, it found a lower one in 4 of 7. "], "members": [{"member": "MgF₂", "note": "F* + Si(CH₃)₄ → CH₃* + SiF(CH₃)₃. Once the gas had left, the ligand moved to another atom.", "r²SCAN+rVV10": -0.93, "HSE06-D3(BJ)": -0.98, "rev-vdW-DF2": -0.74, "RPBE": 0.13, "ωB97M-V": -0.91}, {"member": "ZnF₂", "note": "F* + Si(CH₃)₄ → CH₃* + SiF(CH₃)₃.", "r²SCAN+rVV10": -1.01, "HSE06-D3(BJ)": -0.9, "rev-vdW-DF2": -0.74, "RPBE": 0.31, "ωB97M-V": -0.91}], "agreement": {"margin": 0.03, "all methods but RPBE": {"on_each_member's_sign": {"agree": 2, "disagree": 0}, "on_each_pair's_order": {"agree": 0, "disagree": 1}}, "all methods": {"on_each_member's_sign": {"agree": 0, "disagree": 2}, "on_each_pair's_order": {"agree": 0, "disagree": 1}}, "HSE06-D3(BJ) against r²SCAN+rVV10": {"on_each_member's_sign": {"agree": 2, "disagree": 0}, "on_each_pair's_order": {"agree": 0, "disagree": 1}, "mean_difference": 0.03, "mean_absolute_difference_as_percent_of_the_mean_size": 8.2, "mean_absolute_difference_in_changes_between_members_as_percent_of_their_mean_size": 200.0}, "rev-vdW-DF2 against r²SCAN+rVV10": {"on_each_member's_sign": {"agree": 2, "disagree": 0}, "on_each_pair's_order": {"agree": 0, "disagree": 0, "too_close_to_tell": 1}, "mean_difference": 0.23, "mean_absolute_difference_as_percent_of_the_mean_size": 23.7, "mean_absolute_difference_in_changes_between_members_as_percent_of_their_mean_size": 100.0}, "ωB97M-V against r²SCAN+rVV10": {"on_each_member's_sign": {"agree": 2, "disagree": 0}, "on_each_pair's_order": {"agree": 0, "disagree": 0, "too_close_to_tell": 1}, "mean_difference": 0.06, "mean_absolute_difference_as_percent_of_the_mean_size": 6.2, "mean_absolute_difference_in_changes_between_members_as_percent_of_their_mean_size": 100.0}, "RPBE against r²SCAN+rVV10": {"on_each_member's_sign": {"agree": 0, "disagree": 2}, "on_each_pair's_order": {"agree": 0, "disagree": 1}, "mean_difference": 1.19, "mean_absolute_difference_as_percent_of_the_mean_size": 122.7, "mean_absolute_difference_in_changes_between_members_as_percent_of_their_mean_size": 325.0}}}, {"quantity": "the reaction energy, in eV", "methods_and_checks": ["A model of a step in thermal atomic layer etching. Materials and reagents are varied systematically, so this pair needn't be a known or workable etch. A star marks what is bound to the surface. Each gas is the one written molecule, though some would condense or form dimers, as those of Al and Ga do strongly. Plane-wave PAW DFT on slabs in the DFT code, with no zero-point terms. A learned potential proposed the structures, r²SCAN+rVV10 converged them, and any other method is a single point on those. This sort missed our check against the temperatures at which chlorosilanes begin to exchange Cl for F on fluoride powders, which tests only an order. Over 14 cases, the path's highest point over the free reagent in r²SCAN+rVV10 put 16 of 22 like pairs (73%) in the measured order, where the mark was 75% and chance gives 50%. No other reagent or sort of surface was tested. Si(CH₃)₄, which doesn't react, lay above SiCl₄ on 5 of the 5 fluorides that have both values, where the mark was 5 of 6. No single step's measured barrier was found. RPBE has no dispersion term, so can put a state that dispersion binds, as it does a large adsorbed molecule, far too high. The methods' agreement is therefore also counted without it. A search with twice the effort and another seed led DFT to a highest saddle or a product over 0.1 eV lower in 8 of 28 repeated cases (by up to 1.19 eV), and to another sort of outcome in 3. On bare oxides alone, it found a lower one in 4 of 7. "], "members": [{"member": "MgF₂", "note": "F* + Si(CH₃)₄ → CH₃* + SiF(CH₃)₃. Once the gas had left, the ligand moved to another atom. A first search with the ligand held on the reacting atom put it 0.5 eV higher in r²SCAN+rVV10.", "r²SCAN+rVV10": 1.36, "HSE06-D3(BJ)": 1.34, "rev-vdW-DF2": 1.37, "RPBE": 1.43, "ωB97M-V": 1.34}, {"member": "ZnF₂", "note": "F* + Si(CH₃)₄ → CH₃* + SiF(CH₃)₃. The surface after is in the lowest form that was found with the ligand on that atom, and not the path's own. In that form the metal atom has moved by 1.6 Å, and the value includes that.", "r²SCAN+rVV10": 0.5, "rev-vdW-DF2": 0.15, "RPBE": -0.17, "HSE06-D3(BJ)": 0.37, "ωB97M-V": 0.47}], "agreement": {"margin": 0.03, "all methods but RPBE": {"on_each_member's_sign": {"agree": 2, "disagree": 0}, "on_each_pair's_order": {"agree": 1, "disagree": 0}}, "all methods": {"on_each_member's_sign": {"agree": 1, "disagree": 1}, "on_each_pair's_order": {"agree": 1, "disagree": 0}}, "HSE06-D3(BJ) against r²SCAN+rVV10": {"on_each_member's_sign": {"agree": 2, "disagree": 0}, "on_each_pair's_order": {"agree": 1, "disagree": 0}, "mean_difference": -0.075, "mean_absolute_difference_as_percent_of_the_mean_size": 8.1, "mean_absolute_difference_in_changes_between_members_as_percent_of_their_mean_size": 12.8}, "rev-vdW-DF2 against r²SCAN+rVV10": {"on_each_member's_sign": {"agree": 2, "disagree": 0}, "on_each_pair's_order": {"agree": 1, "disagree": 0}, "mean_difference": -0.17, "mean_absolute_difference_as_percent_of_the_mean_size": 19.4, "mean_absolute_difference_in_changes_between_members_as_percent_of_their_mean_size": 41.9}, "ωB97M-V against r²SCAN+rVV10": {"on_each_member's_sign": {"agree": 2, "disagree": 0}, "on_each_pair's_order": {"agree": 1, "disagree": 0}, "mean_difference": -0.025, "mean_absolute_difference_as_percent_of_the_mean_size": 2.7, "mean_absolute_difference_in_changes_between_members_as_percent_of_their_mean_size": 1.2}, "RPBE against r²SCAN+rVV10": {"on_each_member's_sign": {"agree": 1, "disagree": 1}, "on_each_pair's_order": {"agree": 1, "disagree": 0}, "mean_difference": -0.3, "mean_absolute_difference_as_percent_of_the_mean_size": 39.8, "mean_absolute_difference_in_changes_between_members_as_percent_of_their_mean_size": 86.0}}}]}